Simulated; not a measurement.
{"formula": "CaPu(BO3)2", "space_group": "R-3", "property": "magnetic ground state among collinear orders", "method": {"name": "r²SCAN", "program": "dft", "known_error": "On compounds of Ce, Yb and the actinides in our tests, it told rightly whether a magnet has a net moment or is an antiferromagnet in 29 of 41, and gave moments to 30 of 43 that have no magnetic order."}, "notes": ["The moments are spins alone, and a site's is that within a sphere whose radius is about 0.4 of its atom's shortest bond.", "The values with spin–orbit coupling rest on a further run, with no atom moved and the spins started along c. All the others leave it out. A small change in an actinide's spin doesn't show that the coupling matters little.", "A partly filled 5f shell has several states in r²SCAN, and a calculation can end in one that is up to 0.1 eV per atom above the lowest, with another gap and another ranking of the magnetic orders.", "The moments on plutonium are the spins alone, without the orbital moment, which opposes the spin and is usually as large or larger. The real moments on plutonium, and their order, may be quite different, or they may vanish.", "r²SCAN puts the filled 5f levels of plutonium too high and the empty ones too low, so the real gap may be much wider than r²SCAN's, as it was by 1.5 to 2 eV in our tests of three dioxides."], "caution": "Some of these results are doubtful; see the notes after them.", "values": {"magnetic_order": "ferromagnetic", "kind_of_order_is_decided_in_this_method": false, "net_moment_μB_per_formula_unit": 4.0, "magnetisation_T": 0.38, "site_moments_μB": {"Pu": 3.61}, "with_spin_orbit": {"sizes_of_spin_moments_μB": {"Pu": 3.44}, "net_spin_moment_μB_per_formula_unit": 3.85}, "without_it_on_the_same_k_points": {"sizes_of_spin_moments_μB": {"Pu": 3.61}, "net_spin_moment_μB_per_formula_unit": 4.0}, "list_of_orders": [{"order": "spins opposed in none of the Pu–Pu pairs at 4.99 Å and all at 6.37 Å", "energy_meV_per_magnetic_atom": -0.1}, {"order": "parallel spins", "energy_meV_per_magnetic_atom": 0}, {"order": "spins opposed in 2/3 of the Pu–Pu pairs at 4.99 Å and half at 6.37 Å", "energy_meV_per_magnetic_atom": 1.6}, {"order": "spins opposed in 2/3 of the Pu–Pu pairs at 4.99 Å and 1/3 at 6.37 Å", "energy_meV_per_magnetic_atom": 1.8}]}, "structure": {"cell": {"a": 4.986, "c": 17.04}, "sites": [["Ca", "3a", 0, 0, 0], ["Pu", "3b", 0, 0, 0.5], ["B", "6c", 0, 0, 0.2482], ["O", "18f", 0.0123, 0.2821, 0.2478]], "relaxed_in": "r²SCAN", "starting_structure": "a calculated one from the Alexandria database"}, "ground_state": {"method": "r²SCAN", "program": "dft", "energy_above_hull_meV_per_atom": 52}, "notes_on_the_results": {"notes": ["By their coarse meshes of k-points, the list's energies can be several meV off.", "The magnetic order is undecided, since the lowest states are too close to rank with confidence. One of them has opposed spins and no net moment, and the values are for another.", "This is the lowest state found from five collinear starts. The list's distances and energies, per Pu, are from rougher runs with fewer k-points, on the structure relaxed from parallel spins. With the full k-points, and relaxed only where that promised a gain, the best other state lies within 0.1 meV per Pu of it. In the rougher runs, an opposed order at +1.8 meV per Pu has a gap in r²SCAN that is 0.06 eV wider than parallel spins'. The list leaves out further states, from +1.9 up."]}}